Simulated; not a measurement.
{"material": "amorphous Si₅₀Zn₂₆Al₂₄ oxide", "family": "silicate glasses and oxynitrides", "design": {"base": "Si", "second": "Al", "second_percent": 24, "third": "Zn", "third_percent": 26, "fourth": null, "fourth_percent": 0, "nitrogen": 0}, "nominal_atomic_percent": {"Al": 9.16, "O": 61.83, "Si": 19.08, "Zn": 9.92}, "method": "One cell of this glass, which learned potentials quenched from the melt and DFT then relaxed. One cell's values scatter about the glass's. Springs kept the hot anions from pairing. So fast a quench leaves more disorder than a real glass has, and the composition may really crystallise or unmix. VASP then calculated the cells in r²SCAN+rVV10 at one k-point, without spin. A cell counts as relaxed if no force is over 0.15 eV/Å. A learned potential proposes how the ions follow a strain or a field, and directions in which it slides are pinned. That can leave one cell's modulus a fifth too high. The moduli are Voigt's averages, an upper bound. Neighbours are counted within 1.32 times the cation's usual distance to its three nearest anions, and their means are over the cations. The mean bond length averages each kind of bond's median. The formation energy is from the elements' crystals and molecules, whose runs had their own cutoff and k-meshes, with no correction. The electrons' responses are plain r²SCAN's. The spectrum is of independent electrons on a finer mesh, with the empty bands raised by HSE06's shift. Tauc's line is fitted where α is 30,000 to 200,000 per cm, and no gap is given where it ends well below the cells' lowest transitions. The index is at 633 nm, from ε∞ in a finite field, with that spectrum's dispersion.", "check_against_measurements": {"summary": "Against measurements on dense films and bulk glasses of oxides and oxynitrides, this method's mean error, and its root-mean-square error in a change, were: density 1% low and 5% (45 cases); Young's modulus 18% low and 21% (29 cases); index 1% high and 3% (34 cases); dielectric constant κ 3% low and 37% (76 cases); Tauc gap 13% low and 23% (31 cases, and 1 with no value). Over amorphous materials of all sorts, they were 1% high and 2% for 50 bond lengths, and 1% high and 13% for 53 coordination numbers. No formation energy or thermal conductivity was compared.", "properties": {"density": {"bar": "met", "least_change_taken_as_resolved": "12%"}, "Young's modulus": {"bar": "missed, with an error in a change of 21% (23% among films), against a bar of 11% and 64% for predicting no change", "least_change_taken_as_resolved": "26%"}, "refractive index": {"bar": "missed, with an error in a change of 4.1% among films, against a bar of 3.5% and 19% for predicting no change", "least_change_taken_as_resolved": "7%"}, "dielectric constant κ": {"bar": "missed, with an error in a change of 37% (45% among films), against a bar of 15% and 90% for predicting no change", "least_change_taken_as_resolved": "45%"}, "Tauc gap": {"bar": "missed, with an error in a change of 23%, against a bar of 9% and 39% for predicting no change", "least_change_taken_as_resolved": "26%"}, "mean bond length": {"bar": "missed, with an error in a change of 2.7% among films, against a bar of 2% and 22% for predicting no change", "least_change_taken_as_resolved": "4%"}, "mean coordination number": {"bar": "missed, with an error in a change of 13% (15% among films), against a bar of 10% and 69% for predicting no change", "least_change_taken_as_resolved": "17%"}}}, "atoms_in_the_cell": {"Al": 8, "O": 60, "Si": 19, "Zn": 10}, "density_g_per_cm3": 3.22, "youngs_modulus_gpa": 80.627, "mean_coordination": 4.054, "mean_bond_length_angstrom": 1.76, "formation_energy_ev_per_atom": -2.714, "static_dielectric_constant": 6.528, "refractive_index": 1.629, "tauc_gap_ev": 4.717, "bulk_modulus_gpa": 55.367, "shear_modulus_gpa": 32.064, "electronic_dielectric_constant": 2.613, "hse06_gap_between_levels_at_gamma_ev": 5.001, "failures": [], "structure_from_the_learned_potential": {"cubic_cell_side_angstrom": 10.832, "positions_angstrom": {"Al": [[0.963, 7.347, 5.895], [1.096, 2.647, 8.269], [4.094, 4.853, 2.283], [6.535, 5.225, 4.029], [7.669, 7.711, 8.721], [3.553, 9.337, 6.229], [6.55, 9.697, 6.578], [3.796, 8.607, 1.699]], "O": [[0.717, 6.563, 9.912], [7.944, 1.214, 4.165], [4.923, 9.865, 7.199], [9.82, 0.018, 5.65], [4.715, 5.537, 0.75], [5.038, 1.801, 0.0], [8.909, 9.276, 3.452], [4.474, 0.791, 2.561], [0.581, 10.149, 3.918], [0.51, 9.195, 9.191], [2.504, 1.98, 9.183], [4.741, 3.276, 2.194], [1.028, 3.909, 4.361], [3.064, 5.729, 9.358], [6.638, 4.065, 5.456], [5.213, 2.064, 8.141], [8.094, 4.643, 7.605], [7.209, 1.089, 9.742], [1.803, 6.235, 4.818], [1.028, 4.38, 8.27], [0.071, 6.219, 2.945], [8.84, 2.592, 6.169], [7.499, 0.306, 6.711], [7.392, 8.138, 7.015], [7.704, 10.571, 1.282], [10.236, 8.151, 5.43], [7.346, 6.112, 9.631], [7.392, 5.12, 2.497], [6.774, 6.925, 4.526], [2.702, 2.058, 1.084], [4.865, 8.073, 2.954], [6.938, 7.873, 0.976], [3.39, 10.308, 4.457], [2.262, 8.841, 2.544], [0.118, 1.01, 8.395], [4.421, 7.76, 5.561], [6.613, 3.654, 9.649], [1.463, 6.839, 7.447], [0.52, 2.82, 10.421], [9.002, 1.972, 0.596], [9.174, 4.175, 9.992], [9.404, 10.561, 10.158], [8.867, 5.224, 5.132], [1.338, 2.331, 6.498], [5.016, 7.449, 9.917], [2.913, 7.39, 0.665], [3.378, 3.958, 5.861], [10.26, 4.022, 1.646], [6.287, 9.464, 4.75], [6.915, 9.076, 9.524], [2.49, 10.525, 7.064], [5.028, 1.372, 5.232], [2.397, 5.197, 2.422], [2.658, 1.946, 4.222], [4.809, 5.378, 3.786], [9.378, 7.585, 8.813], [2.012, 8.662, 5.394], [10.254, 8.064, 0.589], [4.812, 9.508, 0.597], [1.119, 0.319, 10.763]], "Si": [[5.571, 8.036, 4.379], [3.987, 1.015, 4.116], [1.552, 5.818, 8.698], [1.276, 5.313, 3.567], [6.003, 2.148, 9.565], [5.933, 8.609, 10.699], [1.795, 1.786, 10.641], [3.882, 6.489, 10.525], [8.266, 0.64, 0.053], [10.019, 9.578, 4.56], [9.917, 3.278, 0.313], [8.422, 1.074, 5.661], [4.296, 1.975, 1.422], [10.565, 7.876, 9.808], [2.112, 3.079, 5.265], [2.037, 9.483, 3.974], [0.077, 10.705, 9.591], [7.838, 4.626, 9.206], [8.183, 4.08, 6.083]], "Zn": [[7.293, 10.588, 3.228], [6.728, 5.955, 0.875], [8.651, 8.797, 1.426], [3.894, 0.686, 7.902], [9.267, 5.069, 2.831], [0.779, 0.376, 6.612], [5.14, 2.953, 6.257], [1.023, 7.135, 1.401], [8.401, 7.153, 5.655], [3.685, 5.872, 5.302]]}}, "structure_relaxed_by_dft": {"cubic_cell_side_angstrom": 10.681, "positions_angstrom": {"Al": [[0.905, 7.201, 5.738], [1.094, 2.542, 8.138], [4.031, 4.736, 2.218], [6.391, 5.129, 3.954], [7.564, 7.646, 8.564], [3.447, 9.181, 6.179], [6.408, 9.617, 6.496], [3.685, 8.501, 1.617]], "O": [[0.678, 6.397, 9.749], [7.809, 1.272, 4.082], [4.805, 9.737, 7.155], [9.626, 0.013, 5.583], [4.644, 5.42, 0.691], [5.097, 1.72, 10.68], [8.705, 9.173, 3.366], [4.616, 0.724, 2.579], [0.532, 10.085, 3.839], [0.568, 9.031, 9.08], [2.512, 1.923, 9.076], [4.823, 3.214, 2.184], [0.952, 3.809, 4.305], [3.029, 5.569, 9.153], [6.594, 4.066, 5.428], [5.132, 2.074, 8.023], [8.125, 4.643, 7.542], [7.244, 1.135, 9.492], [1.77, 6.112, 4.672], [0.935, 4.253, 8.109], [0.049, 6.182, 2.878], [8.789, 2.582, 6.107], [7.351, 0.37, 6.646], [7.226, 8.049, 6.879], [7.463, 10.461, 1.233], [10.056, 8.045, 5.311], [7.293, 6.096, 9.531], [7.274, 4.998, 2.451], [6.664, 6.834, 4.409], [2.794, 1.964, 1.126], [4.703, 7.968, 2.904], [6.766, 7.79, 0.985], [3.331, 10.182, 4.422], [2.164, 8.801, 2.426], [0.093, 0.992, 8.338], [4.345, 7.641, 5.53], [6.563, 3.661, 9.511], [1.44, 6.708, 7.285], [0.595, 2.806, 10.395], [8.92, 1.929, 0.653], [9.105, 4.189, 10.008], [9.301, 10.348, 10.101], [8.86, 5.192, 5.061], [1.344, 2.203, 6.387], [4.927, 7.361, 9.706], [2.835, 7.262, 0.601], [3.305, 3.905, 5.835], [10.181, 3.9, 1.825], [6.138, 9.38, 4.671], [6.834, 9.01, 9.379], [2.37, 10.313, 7.038], [5.011, 1.355, 5.236], [2.322, 4.995, 2.292], [2.701, 1.96, 4.09], [4.678, 5.289, 3.737], [9.275, 7.491, 8.544], [1.944, 8.526, 5.264], [10.036, 7.902, 0.54], [4.663, 9.433, 0.519], [1.156, 0.283, 0.004]], "Si": [[5.45, 7.936, 4.307], [4.008, 0.995, 4.093], [1.509, 5.675, 8.524], [1.213, 5.174, 3.439], [5.992, 2.145, 9.392], [5.818, 8.532, 10.521], [1.838, 1.745, 10.558], [3.818, 6.368, 10.315], [8.158, 0.639, 0.052], [9.827, 9.473, 4.452], [9.845, 3.236, 0.442], [8.28, 1.105, 5.581], [4.395, 1.897, 1.428], [10.405, 7.729, 9.624], [2.079, 3.012, 5.179], [1.978, 9.396, 3.882], [0.111, 10.521, 9.515], [7.818, 4.616, 9.132], [8.154, 4.073, 6.025]], "Zn": [[7.032, 10.538, 3.15], [6.641, 5.865, 0.853], [8.481, 8.686, 1.414], [3.791, 0.661, 7.867], [9.116, 4.994, 2.921], [0.689, 0.29, 6.527], [5.077, 2.962, 6.23], [0.971, 7.029, 1.339], [8.268, 7.103, 5.532], [3.599, 5.797, 5.278]]}}, "run_times": ["melt and quench on the learned potential PET-MAD-S 1.6 (with VASP's single points, to correct its pressure), 6 runs (97 to 102 atoms): 6,044 to 9,189 s each on 4 vCPUs (AMD EPYC).", "r²SCAN+rVV10 relaxation in VASP, 6 runs (97 to 102 atoms): 634 to 2,244 s each on 16 vCPUs (AMD EPYC, Intel Xeon).", "r²SCAN response to a field in VASP, 4 runs (97 to 102 atoms): 559 to 1,742 s each on 16 vCPUs (AMD EPYC, Intel Xeon).", "r²SCAN+rVV10 force constants in VASP, 4 runs (97 to 102 atoms): 885 to 1,335 s each on 16 vCPUs (AMD EPYC, Intel Xeon).", "r²SCAN+rVV10 elastic constants in VASP, 6 runs (97 to 102 atoms): 1,580 to 2,166 s each on 16 vCPUs (AMD EPYC, Intel Xeon).", "HSE06 levels in VASP, 4 runs (97 to 102 atoms): 112 to 243 s each on 16 vCPUs (AMD EPYC, Intel Xeon).", "r²SCAN optical spectrum in VASP, 4 runs (97 to 102 atoms): 520 to 1,385 s each on 16 vCPUs (AMD EPYC)."]}